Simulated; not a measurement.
{"formula": "KPuVCl6", "space_group": "P-31c", "property": "altermagnetism and spin splitting", "method": {"name": "r²SCAN+U (U = 1 eV on Pu and 1 eV on V)", "program": "dft", "known_error": "Its classing of a given order agreed with a second analysis for all 137 antiferromagnets in our tests, so it is as sure as the calculated order and structure."}, "notes": ["These values belong to the calculated collinear order, which may well not be the real one, and another order would have others.", "The values leave out spin–orbit coupling.", "The remaining notes are on the crystal's structure and ground state.", "The moments on plutonium are the spins alone, without the orbital moment, which opposes the spin and is usually as large or larger. The real moments on plutonium, and their order, may be quite different, or they may vanish. With five 5f electrons plutonium's real moment is about 1 μB at most, and with six it is zero, so a larger spin here doesn't mean a larger real moment.", "In our tests on five chlorides and bromides, the gap in r²SCAN with a U was up to 1.5 eV too narrow.", "r²SCAN+U can choose the wrong magnetic order, or give one to a crystal that really has none."], "caution": "The crystal's structure or ground state is in some doubt; see the notes after the results.", "values": {"is_altermagnet": false, "largest_spin_moment_within_a_sphere_μB": 4.72}, "structure": {"cell": {"a": 6.816, "c": 13.575}, "sites": [["K", "2b", 0, 0, 0], ["Pu", "2c", "1/3", "2/3", 0.25], ["V", "2d", "2/3", "1/3", 0.25], ["Cl", "12i", 0.0255, 0.3756, 0.6421]], "relaxed_in": "r²SCAN+U (U = 1 eV on Pu and 1 eV on V)", "starting_structure": "a calculated one from the Alexandria database"}, "ground_state": {"method": "r²SCAN+U", "program": "dft", "energy_above_hull_meV_per_atom": 29, "magnetic_order": "antiferromagnetic"}, "notes_on_the_results": {"notes": ["In the calculated order, spins are opposed in 2/3 of the Pu–V pairs at 3.93 Å. The real crystal's pattern can be another.", "It isn't an altermagnet, since a translation takes one spin's atoms to the other's, which makes the two spins' bands the same at every k-point. None of the orders that were searched is one.", "The remaining notes are on the crystal's structure and ground state.", "An order of the f orbitals shifts atoms by up to 0.02 Å, which is averaged out in the structure that is given.", "The ground state's band edges weren't searched for again with spin–orbit coupling, so its gap with that may be too wide."]}}